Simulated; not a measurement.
{"formula": "BaSr3Ti4O12", "space_group": "I4mm", "property": "barrier to an ion's migration", "of": {"ion": "O", "charge": -2, "mechanism": "vacancy", "path": "the easiest"}, "method": {"name": "HSE06 in a supercell, on paths from nudged elastic bands in the learned potential PET-MAD", "program": "The DFT code, with UPET 0.3.1 and ASE 3.30 for the paths", "known_error": "In our tests on 21 barriers of charged defects in insulators, nearly all of them vacancies, HSE06 missed the measured one by 0.16 eV on average and was too low in 17, where r²SCAN missed by 0.13 eV."}, "notes": ["The barrier is the least energy, above the lowest form of one isolated vacancy, at which the hops that were found join into an endless path. The energy to make the vacancy, its binding to other defects, and zero-point motion are left out.", "The supercell has 80 atoms and repeats every 11.1 Å, with the crystal's lattice held. The vacancy is made by removing O²⁻, against a uniform background charge, so no polaron goes with it. The lattice is r²SCAN's, and HSE06's own could give another barrier. The potential has no notion of charge, so its own energies may be those of another charge.", "The potential's own values and the size corrections come from structures that the learned potential PET-MAD relaxed and DFT didn't. The potential was trained on r²SCAN, and has no notion of charge.", "Each energy has its own size correction, for the strain between the defect and its periodic copies, which the potential finds in a cell of 320 atoms. By a sum over point charges, the charge's interaction with its copies makes the barrier too high by about 0.5 eV divided by the static permittivity, which wasn't calculated.", "HSE06 samples the supercell's whole zone with one special k-point.", "An element's sites are numbered in the order in which the structure lists them.", "Fixed settings of the search for hops, unless a run says otherwise: BFGS relaxes the defect's forms to 0.015 eV/Å or for 150 steps, whichever comes first. A band starts with 5 to 9 images between its ends, and has springs of 1 eV/Å² and the improved tangent. FIRE moves it to 0.3 eV/Å or for 25 steps, and then, with its top image climbing and looser limits for the others, to 0.04 eV/Å or for 80 steps. A band that passes a resting place is split there. A top image that hasn't settled is then moved on its own, by BFGS. A hop is given up if its ends relax to other places, if over 0.12 eV/Å is left on its top image, or if an atom jumps over 2.2 Å between images. In a larger cell BFGS relaxes each form and saddle to 0.01 eV/Å or for 110 steps, with a saddle kept from moving along its band. Any band still running 120 minutes into the search is stopped, and so is any relaxation at 180 minutes.", "Fixed settings of DFT's correction of a hop: it takes up to 10 quasi-Newton steps, which start from the potential's force constants and move no atom over 0.2 Å. They end once the next is predicted to change the energy by under 0.02 eV, or 0.06 after the last that is allowed, and that change is added. A saddle whose first forces reach 0.15 eV/Å (rms) is also tested by a step off it, if any step is left. HSE06 takes its own such steps after the semilocal functional's, from that one's geometry and force constants wherever it has settled the cell.", "The remaining notes are on the crystal's structure and ground state.", "The gap in r²SCAN is typically 20 to 30% too narrow, by our tests."], "caution": "Some of these results are doubtful; see the notes after them.", "structure": {"cell": {"a": 7.844, "c": 7.927}, "sites": [["Ba", "2a", 0, 0, 0.0004], ["Sr", "2a", 0, 0, 0.4955], ["Sr", "4b", 0, 0.5, 0.4962], ["Ti", "8c", 0.2497, 0.2497, 0.744], ["O", "8c", 0.2472, 0.2472, 0.5089], ["O", "8d", 0.2512, 0, 0.2589], ["O", "8d", 0.2527, 0, 0.7565]], "relaxed_in": "r²SCAN", "starting_structure": "an ordered model of a disordered alloy, made by putting other elements into a structure from the Materials Project or the Crystallography Open Database and relaxing it with the learned potential PET-OMat"}, "values": {"barrier_eV": 0.42, "path_crosses_the_crystal": "in the ab plane", "hops_calculated_in_DFT": [{"between": "O1 and O3", "length_Å": 2.76, "direction": "along ⟨101⟩", "saddle_above_the_lowest_form_eV": 0.39}, {"between": "O2 and O3", "length_Å": 2.75, "direction": "along ⟨110⟩", "saddle_above_the_lowest_form_eV": 0.42}], "energy_above_the_lowest_form_eV": {"O2": 0.0, "O1": 0.02, "O3": 0.08}, "neighbours_of_the_moving_ion": {"at_the_limiting_saddle": "1 Ti at 1.76 Å and 2 Sr at 2.40 to 2.44 Å", "nearest_other_atom_there": "O at 2.67 Å", "nearest_Ti_there_had_they_not_moved": "1.55 Å", "nearest_Ti_when_it_is_on_its_lattice_site": "2 at 1.96 Å"}, "size_correction_in_the_barrier_eV": 0.01, "by_the_learned_potential_alone": {"barrier_eV": 0.58, "energies_along_the_limiting_hop_without_size_correction_eV": [0.05, 0.2, 0.46, 0.6, 0.44, 0.17, 0.07], "limiting_hop_bows_by_Å": 0.1}}, "ground_state": {"method": "r²SCAN", "program": "dft", "energy_above_hull_meV_per_atom": 5, "magnetic_order": "none"}, "notes_on_the_results": {"notes": ["As the potential relaxes it, without DFT, the vacancy is lowest at O1. It is 0.01 eV higher at O2 and 0.05 eV higher at O3.", "For comparison, r²SCAN by the DFT code puts the limiting saddle 0.51 eV above the same form of the vacancy, with the same correction for the cell's size, where HSE06 has 0.42.", "On the vacancy as r²SCAN had relaxed it, HSE06 found forces of 0.12 eV/Å (rms), and took 2 steps, which moved atoms by up to 0.06 Å. On the saddle as r²SCAN had relaxed it, HSE06 found forces of 0.13 eV/Å (rms), and took 2 steps, which moved atoms by up to 0.04 Å.", "HSE06's barrier was sought only for the easiest path. In the semilocal functional, the easiest path takes 0.51 eV, and joining hops into one network in all three directions takes 0.58 eV, by a calculation that rests partly on structures which only the potential relaxed.", "In the supercell the potential has 0.60 eV for the saddle that limits its own easiest path, and on the same structures, with no atom moved, a second potential, PET-OMat, has 0.47 eV.", "The search follows a limited number of forms and hops, and can miss a lower path. Of 17 candidate hops, 7 were followed to a saddle."]}, "run_times": {"this_property": ["HSE06 single point, 26 runs: from 15 s (20 atoms, 3×3×3 k-mesh) to 65 s (79 atoms, 1 k-point, charged cell) on 16 vCPUs (AMD EPYC), summing to 20 min.", "r²SCAN single point, 20 runs: from 7 s (20 atoms, 3×3×3 k-mesh) to 24 s (79 atoms, 1 k-point, charged cell) on 4 vCPUs (AMD EPYC), summing to 6.8 min.", "The learned potential PET-MAD, relaxations and nudged elastic bands for a vacancy's hops (79 atoms, at least 7 paths, minima and saddles relaxed again with 319 atoms): 6.2 min on 16 vCPUs (Intel Xeon).", "The learned potential PET-MAD, finite-difference Hessian to precondition DFT's steps, 5 runs (79 atoms): 78 s to 2.3 min each on 4 vCPUs, summing to 7.5 min.", "Together these used 7.9 vCPU-hours."]}}